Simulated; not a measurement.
{"formula": "Sr5(BO3)3F", "space_group": "Pnma", "property": "vacancy", "of": {"defect": "Sr vacancy", "site": ["Sr", "8d", 0.0288, 0.6126, 0.2532], "charge": 0}, "method": {"name": "r²SCAN supercell, relaxed in a fixed cell", "program": "dft", "known_error": "In 25 pure metals the vacancy's energy was 0.3 eV from the measured one on average and up to 1.1 eV off, and five vacancies other than O's in compounds with a gap were 0.2 to 1.1 eV too low; no alloy or metallic compound was checked, and of magnetic compounds only two oxides, whose O vacancies were 0.3 and 0.9 eV too high."}, "notes": ["It is in a supercell of 144 atoms that repeats every 12.2 Å.", "In the compound the chemical potential of Sr is at most its element's, and wherever it is lower, the vacancy costs less by as much.", "Only the neutral defect was calculated, though in a crystal with a gap a charged one may cost less.", "An element's sites are numbered in the order in which the structure lists them.", "The remaining notes are on the crystal's structure and ground state.", "The gap in r²SCAN is typically 20 to 30% too narrow, by our tests."], "caution": "Some of these results are doubtful; see the notes after them.", "values": {"formation_energy_with_its_atom_put_in_its_element_eV": 9.59, "the_same_with_no_atom_moved_eV": 10.53, "element_as": "fcc Sr (space group Fm-3m, ferromagnetic in r²SCAN, unlike the real metal; the moments lower that metal by about 8 meV per Sr atom)", "change_of_net_moment_muB": null}, "structure": {"cell": {"a": 7.23, "b": 14.07, "c": 9.818}, "sites": [["Sr", "4c", 0.2111, 0.25, 0.0195], ["Sr", "8d", 0.0288, 0.6126, 0.2532], ["Sr", "8d", 0.2483, 0.6199, 0.8741], ["B", "4c", 0.2179, 0.25, 0.6107], ["B", "8d", 0.1994, 0.0387, 0.0615], ["O", "4c", 0.0563, 0.25, 0.5373], ["O", "4c", 0.2153, 0.25, 0.7518], ["O", "4c", 0.3853, 0.25, 0.5447], ["O", "8d", 0.092, 0.0899, 0.1518], ["O", "8d", 0.219, 0.0449, 0.6041], ["O", "8d", 0.2231, 0.0694, 0.9286], ["F", "4c", 0.3656, 0.25, 0.2358]], "relaxed_in": "r²SCAN", "starting_structure": "a measured one from the Crystallography Open Database"}, "ground_state": {"method": "r²SCAN", "program": "dft", "energy_above_hull_meV_per_atom": 3, "magnetic_order": "none"}, "notes_on_the_results": {"notes": ["Of the sites that DFT relaxed, the cheapest is Sr2.", "Relaxing moves the nearest atoms: 8 O by 0.09 to 0.36 Å outwards; 1 B by 0.03 Å outwards. The only distance that shortens by 0.4 Å or more, to under 3.6 Å, is O–Sr, from 3.53 to 3.11 Å.", "It has a moment of 0.46 μB. This cell's electrons don't divide between the spins in whole numbers, as a lone defect's would, so its moment is unsure. The crystal's gap in r²SCAN is 4.88 eV, and the vacancy leaves 2.0 empty states about 0.1 eV above the valence band.", "Many real oxides, nitrides and halides trap a hole on one or two anions beside a cation's vacancy, and a functional without exact exchange tends to spread it. So such a vacancy's empty levels may lie much deeper in the gap, and nothing here shows that it is a shallow acceptor.", "A learned potential (PET-OMat) gave DFT its first guesses, and found no other low minimum by pushing the atoms around this vacancy. From the undistorted crystal, DFT reached the same energy. 12 further starting structures for DFT had a new bond between two of the vacancy's anions. Those gave no clearly lower form. Also relaxed: Sr3 from its first guess, 0.01 eV higher (its largest move is F's 0.67 Å and its shortest new contact is F–Sr at 2.74 Å); Sr1 from its first guess, 0.50 eV higher (its largest move is F's 0.50 Å and its shortest new contact is F–Sr at 2.95 Å); Sr3 from a starting structure with bonded anions, 2.08 eV higher (its largest move is O's 0.97 Å, its shortest new contact is O–O at 1.58 Å and its highest filled level lies about 0.4 eV above the valence band); Sr1 from a starting structure with bonded anions, 2.49 eV higher."]}, "run_times": {"this_property": ["Choice of a supercell: 1 s on 16 vCPUs (AMD EPYC).", "The learned potential PET-OMat, relaxations of a supercell with a vacancy (143 atoms, 3 defect positions): 6.3 min on 16 vCPUs (AMD EPYC).", "r²SCAN relaxation in a fixed cell, 35 runs (4 k-points): from 40 s (143 atoms, 5 steps) to 7.0 min (143 atoms, spin-polarised, 8 steps) on 16 vCPUs, summing to 89 min.", "r²SCAN single point, 50 runs: from 18 s (72 atoms, 16 k-points) to 5.0 min (143 atoms, 4 k-points, spin-polarised) on 16 vCPUs, summing to 95 min.", "r²SCAN single point (72 atoms, 8 k-points): 26 s on 4 vCPUs (Intel Xeon).", "Together these used 51 vCPU-hours.", "Its runs, timed or not, include those on the perfect crystal, but not any shared ones behind its element's energy."]}}